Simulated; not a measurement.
{"formula": "LaCu2Ge2", "space_group": "I4/mmm", "property": "electric field gradients and quadrupole couplings", "method": {"name": "r²SCAN", "program": "dft", "known_error": "In our tests on 74 crystals, 83 quadrupole couplings of various elements lay typically 10% from the measured ones, and within 25% four times in five, though small ones can be far off."}, "notes": ["The gradients are for atoms at rest. Vzz is the tensor's principal value of largest size. A coupling is the size of eQVzz/h, for the isotope's tabulated quadrupole moment Q (Stone, IAEA, INDC(NDS)-0833, 2021)."], "caution": "Some of these results are doubtful; see the notes after them.", "values": {"sites": {"La": {"Vzz_1e21_V_per_m2": 2.51, "asymmetry": 0.0, "isotope": "139La", "quadrupole_coupling_size_MHz": 12.5, "highest_NQR_line_MHz": 2.68}, "Cu": {"Vzz_1e21_V_per_m2": -1.13, "asymmetry": 0.0, "Vzz_axis": "along c", "isotope": "63Cu", "quadrupole_coupling_size_MHz": 6.03, "highest_NQR_line_MHz": 3.02}, "Ge": {"Vzz_1e21_V_per_m2": 7.95, "asymmetry": 0.0, "isotope": "73Ge", "quadrupole_coupling_size_MHz": 37.7, "highest_NQR_line_MHz": 6.28}}}, "structure": {"cell": {"a": 4.224, "c": 10.136}, "sites": [["La", "2a", 0, 0, 0], ["Cu", "4d", 0, 0.5, 0.25], ["Ge", "4e", 0, 0, 0.3743]], "relaxed_in": "r²SCAN", "starting_structure": "a calculated one from the Materials Project"}, "ground_state": {"method": "r²SCAN", "program": "dft", "energy_above_hull_meV_per_atom": 0, "magnetic_order": "none"}, "notes_on_the_results": {"notes": ["By Löwdin's projections, Cu's d orbitals hold 9.70 electrons, and dxy + dx²−y² − (dxz + dyz)/2 − dz² is +0.02, with z along the axis of Vzz. These counts move charge from anions to cations, so they compare only between sites with like neighbours, and to about 0.03 electron. A positive imbalance makes Vzz more positive, but uneven p orbitals, which aren't counted, often outweigh it.", "At La and Ge, a coarser mesh of k-points may change the gradient by up to a quarter, or by 0.04 × 10²¹ V/m² where it is small.", "The remaining notes are on the crystal's structure and ground state.", "Learned potentials relaxed some other structures of this formula and put them higher, and DFT didn't calculate them, so one may still be lower."]}, "run_times": {"this_property": ["r²SCAN single point with electric field gradients, 2 runs (5 atoms): 8 s (2,025 k-points) and 18 s (4,608 k-points) on 4 vCPUs (AMD EPYC).", "r²SCAN single point (5 atoms, 972 k-points): 7 s on 4 vCPUs (AMD EPYC).", "Together these used 2.2 vCPU-minutes."]}}